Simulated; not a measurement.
{"formula": "EuBi3O4Br4", "space_group": "P4mm", "property": "band gap", "method": {"name": "HSE06, without phonons or spin–orbit coupling", "program": "dft", "known_error": "We have no test on trivalent europium, whose empty 4f level may set the gap, and in our tests on three chalcogenides of divalent europium, whose gaps start from 4f levels, HSE06 was 1 to 1.5 eV narrower than the measured gap."}, "notes": ["The least direct gap is taken within one spin.", "Spin–orbit coupling, which is left out, may narrow or close this gap.", "In our tests on 266 insulators with bismuth, it took 0.45 eV off the gap in the median, and up to 1.7.", "HSE06's band edges were sought on its k-mesh, at points where the ground state's bands lie at or near their edges, and where its own levels pointed to a narrower gap. So a place that symmetry doesn't fix is usually taken from those bands, and is only rough.", "HSE06 with spin–orbit coupling isn't set up here for magnets.", "Coordinates of k are in the reciprocal axes of the conventional cell.", "The remaining notes are on the crystal's structure and ground state.", "r²SCAN can make the volume of a compound of divalent Eu 5% too small. It also binds trivalent Eu too weakly, by about 0.6 eV for each Eu atom beyond its usual error, in our test against measurement."], "caution": "The crystal's structure or ground state is in some doubt; see the notes after the results.", "values": {"band_gap_eV": 1.33, "gap_type": "indirect", "valence_top_at": "X", "conduction_bottom_at": "Γ", "least_direct_gap_eV": 1.54, "least_direct_gap_at": "near k = (0.43, 0, 0.5)", "band_gap_with_spin_orbit_eV": null}, "structure": {"cell": {"a": 3.915, "c": 16.222}, "sites": [["Eu", "1a", 0, 0, 0], ["Bi", "1a", 0, 0, 0.5006], ["Bi", "1b", 0.5, 0.5, 0.1503], ["Bi", "1b", 0.5, 0.5, 0.6543], ["O", "2c", 0.5, 0, 0.0759], ["O", "2c", 0.5, 0, 0.5783], ["Br", "1a", 0, 0, 0.25], ["Br", "1a", 0, 0, 0.7515], ["Br", "1b", 0.5, 0.5, 0.407], ["Br", "1b", 0.5, 0.5, 0.9065]], "relaxed_in": "r²SCAN+rVV10", "starting_structure": "a calculated one, made by putting other elements into a structure from the Materials Project or the Crystallography Open Database and relaxing it with the learned potential PET-OMat"}, "ground_state": {"method": "r²SCAN+rVV10", "program": "dft", "energy_above_hull_meV_per_atom": 3, "band_gap_eV": 0.0, "band_gap_with_spin_orbit_eV": 0.0, "magnetic_order": "ferromagnetic", "kind_of_order_is_decided_in_this_method": false}, "notes_on_the_results": {"notes": ["Both edges belong to the majority spin.", "The structure was relaxed as a metal's, since r²SCAN+rVV10 leaves it no gap.", "The remaining notes are on the crystal's structure and ground state.", "The crystal's relaxation moved far from the starting structure.", "Its Eu has a moment of about 6 μB, which marks it as trivalent, or nearly so. The real trivalent ion has no moment in its ground state, since its orbital moment, which is left out here, cancels its spin. r²SCAN+rVV10 also puts its one empty majority-spin 4f level at or just above the Fermi level, which closes any real gap or makes it far too narrow.", "The magnetic order is undecided, since the lowest states are too close to rank with confidence.", "The ground state's Fermi level lies about 0.4 eV below a gap of about 1.9 eV, with 1 hole between them for every 12 atoms. r²SCAN puts europium's filled 4f states too high, which often closes a gap, and then makes its magnetic order unreliable. In that functional the crystal's electrons nearly fill whole bands, so the real one may well be a semiconductor.", "r²SCAN+rVV10 can choose the wrong magnetic order in a metal."]}, "run_times": {"this_property": ["HSE06 single point with band energies (12 atoms, 98 k-points, bands at 3 k-points, spin-polarised): 1.9 min on 16 vCPUs (Intel Xeon)."]}}